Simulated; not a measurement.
{"what": "the Si 2p and O 1s XPS lines at a defect", "defect": "a vacancy of Si", "place": "0.6 Å into the Si from interface 2, Si(001) under Si₄O₅N₂", "stack": "Si₄O₅N₂ on Si(001)", "series": ["XPS lines: the Si vacancy in a stack of Si₄O₅N₂ on Si(001), by its depth at interface 2, Si(001) under Si₄O₅N₂"], "model": "The clean cell has 236 atoms and is 11.5 × 11.5 Å in the plane. It repeats 18 Å of Si and 11 Å of amorphous Si₄O₅N₂, with no vacuum. In the plane the Si has r²SCAN's lattice constant (a = 5.444 Å). The film is one small, fully bonded network of about 2.4 g/cm³, which stands in for the glass. The channel's atoms with one, two and three bonds to O or N number 4, 4 and 1 at interface 1, and 4, 5 and 3 at interface 2. The cell is one of 48 networks that were annealed by switching bonds under a model of springs, with six H atoms on chosen sorts of site. The learned potential PET-MAD relaxed the lowest, and r²SCAN chose among eight for a low energy, a clean gap, a small field in the channel and a usual density. The cell was aged until 47 anneals and pushes with PET-MAD proposed nothing that r²SCAN put 0.01 eV lower. r²SCAN then relaxed its atoms and its period. A real interface has many local structures, and this is only one.", "method": "XPS binding energies by ΔSCF in VASP 6.6.1, with plane waves to 420 eV and PAW potentials, in the screened hybrid HSE06, the meta-GGA r²SCAN and the GGA PBEsol, each self-consistent. A binding energy is the total energy with one core electron taken from one atom, less the ground state's, with the atoms held. The valence electrons relax about the hole. The hole is spherical and has no spin, and the other core electrons are frozen, so there are no multiplets, spin–orbit splittings, satellites or widths. The structures were relaxed beforehand in our DFT code's HSE06. The runs have the one k-point (¼, ¼, ¼). The electron leaves the cell, and the hole's periodic images are removed by this study's own solution of Komsa and Pasquarello's model, with the layers' calculated optical permittivities. That leaves a lone hole at its nearest interface, with the thick layer on each side going on for ever, and with any layer of under 8.5 Å between them as it is. No layer has free carriers. The defect has the lowest form that a search found near its site, from starts that were built by rule or proposed by learned potentials. It's named as it was built, and its bonds show what it became. Only a few of the added and near atoms have a hole. Most near ones were picked for a bond to an added atom or for the largest change of their potential in our DFT code, so they aren't typical. Each charge has the spin that a search for lower electronic states found in our DFT code, and keeps it with the hole. Of the charges that stayed at the defect, those given are up to three that HSE06 has lowest as the Fermi level crosses the gap of Si, with the one at its top, and the neutral one of a bare O vacancy. None under −4 was tried, and those over +4 only for some impurities and added protons. The defect's own images are removed by that model too, with static permittivities, and its cell is lined up with the clean stack at the far atoms. The PAW files are H, N, O and Si_GW. VASP's warning from BRMIX comes once, as a charged cell's run starts from neutral atoms' densities, and is harmless there. Where mixing didn't settle, a run went on by direct minimisation, and any error from FEXCP is that first try's.", "known_errors": "Against measurements, this study's HSE06 values (r²SCAN's at metals) were off on average by 0.32 eV (28.4%) in 55 shifts of atoms at interfaces or defects (with the right sign in 50 of the 51 of 0.3 eV or more), 0.33 eV (12.1%) in 16 shifts between layers (with the right sign in 16 of the 16 of 0.3 eV or more) and 0.42 eV (42% of a typical shift of 1 eV) in 38 lines counted from another element's or from a metal's Fermi level. Our marks are 25% with nine right signs in ten for each of the first two groups, and 0.5 eV for the third. By those, the first misses. Without GeO₂'s values, whose miss led us to change Ge's PAW file, the first group was 0.29 eV (26.6%) off, and the first misses. 49 more measured values have no calculated one. A measured peak's assignment to a bonding is itself often inferred, and some were measured on another shell, as Ga's and Ge's 3d. Of the shifts in the first two groups, Si's 36 were 0.20 eV (10.8%) off; O's 12 were 0.50 eV (32.1%) off. As a test of the frozen core, HSE06's shifts between gas molecules were set against all-electron ΔSCF in PySCF: Si 2p was, on average over 5 shifts, 0.26 eV (12%) too large; O 1s was, on average over 15 shifts, 0.02 eV (1%) off. In r²SCAN, a cell of twice the area moved six shifts in three clean stacks by up to 0.04 eV (4% of a shift of 1 eV), and a 4 × 4 mesh of k-points by up to 0.01. A shift between two layers includes this model's interface dipole. Its error can only be judged from the band offsets, which have the functional's own error too. Over this study's defects the size checks average 0.02, 0.03 and 0.07 eV at charges 0, ±1 and ±2 (about 9, 3 and 6% of the initial-state changes), though far-reaching forms have none. At ±3 and ±4, where few have one, the correction for the defect's images averages 0.4 eV (25%). No higher charge has one, so those are the least sure. ", "notes": ["With the defect in charge 0, Si17 lies 1.3 Å from its own site in the clean stack.", "With the defect in charge −2, a neighbouring Si has moved into the vacant site; Si17 lies 2.5 Å from its own site in the clean stack; O201 lies 2.1 Å from its own site in the clean stack; Si17 has moved onto the site of Si7."], "conventions": "A shift is positive where the binding energy is higher, and counts from a layer's mean line in the clean stack: Si 2p from that of the Si and O 1s from that of the amorphous Si₄O₅N₂. A mean line is that of the layer's regular inner atoms, with their mean initial state and the mean screening of up to three of them. A shift's initial-state part is that of the core's Kohn–Sham level in the ground state, and its final-state part is the rest, which comes from how the hole is screened. Each binding energy is calculated as a difference from the same line in a gas, and put on an absolute scale by the measured Si 2p at 107.3 eV in SiH₄ (as given in Ozaki, arXiv:1607.05544, 2016) and O 1s at 539.9 eV in H₂O (as given in Huang, J. Chem. Theory Comput., 20, 7990, 2024). A shift uses no measured value. The valence edge of Si is its bulk's, at the layer's middle in the clean stack, in each functional's own bands, and a crystal's includes spin–orbit coupling. Its distance from this cell's last filled level is our DFT code's, with r²SCAN's for PBEsol. A measurement from the Fermi level is higher by that level's height over the edge. An IAO charge is an atom's charge in our DFT code's intrinsic atomic orbitals, in HSE06, without the hole. Atoms keep their numbers in the clean stack. A depth counts from the plane that divides two layers, which an interface's own atoms can lie on either side of. Both interfaces are Si(001) under Si₄O₅N₂. Added atoms follow the last. A change is an atom's binding energy with the defect, less its own in the clean stack. Places in Å count from the defect's centre, with z across the layers. A size check is what a cell of twice the area, relaxed again, would add to a line's initial-state part, going by the potential at that atom in our DFT code's HSE06. The values don't include it.", "mean_lines_of_the_clean_stack": [{"line": "Si 2p", "layer": "Si", "inner_atoms": 81, "of_which_a_hole_counts_in_the_mean": 1, "shift_eV": "the zero", "Si 2p binding energy from the valence edge of Si, eV": {"HSE06": 99.16, "r²SCAN": 99.3, "PBEsol": 99.62}, "standard_deviation_of_their_initial_state_shifts_in_PBEsol_eV": 0.12, "slope_of_the_layer's_initial_state_shifts_along_z_in_PBEsol_eV_per_nm": 0.03, "part of the line that is screening by the other layers, in the continuum model, eV": 0.02}, {"line": "Si 2p", "layer": "amorphous Si₄O₅N₂", "inner_atoms": 14, "of_which_a_hole_counts_in_the_mean": 3, "shift_eV": {"HSE06": 3.64, "r²SCAN": 3.76, "PBEsol": 3.39}, "Si 2p binding energy from the valence edge of Si, eV": {"HSE06": 102.8, "r²SCAN": 103.06, "PBEsol": 103.01}, "standard_deviation_of_their_initial_state_shifts_in_PBEsol_eV": 0.24, "slope_of_the_layer's_initial_state_shifts_along_z_in_PBEsol_eV_per_nm": -0.26, "part of the line that is screening by the other layers, in the continuum model, eV": -0.2}, {"line": "O 1s", "layer": "amorphous Si₄O₅N₂", "inner_atoms": 17, "of_which_a_hole_counts_in_the_mean": 3, "shift_eV": "the zero", "O 1s binding energy from the valence edge of Si, eV": {"HSE06": 532.01, "r²SCAN": 532.35, "PBEsol": 532.5}, "standard_deviation_of_their_initial_state_shifts_in_PBEsol_eV": 0.14, "slope_of_the_layer's_initial_state_shifts_along_z_in_PBEsol_eV_per_nm": -0.26, "part of the line that is screening by the other layers, in the continuum model, eV": -0.19}], "the_same_atoms_in_the_clean_stack": [{"atom": "Si17", "place": "2.2 Å into the Si from interface 2", "bonds_angstrom": {"Si8": 2.291, "Si26": 2.322, "Si20": 2.355, "Si7": 2.361}, "iao_charge": -0.14, "Si 2p shift, eV": {"HSE06": -0.26, "r²SCAN": -0.26, "PBEsol": -0.25}, "parts_of_PBEsol's_shift_eV": {"initial_state": -0.38, "final_state": 0.13}}, {"atom": "O201", "place": "0.6 Å into the amorphous Si₄O₅N₂ from interface 2", "bonds_angstrom": {"Si168": 1.595, "Si7": 1.612}, "bond_angles_degrees": [167], "iao_charge": -0.91, "O 1s shift, eV": {"HSE06": -0.66, "r²SCAN": -0.66, "PBEsol": -0.65}, "parts_of_PBEsol's_shift_eV": {"initial_state": -0.12, "final_state": -0.53}}, {"atom": "Si20", "place": "3.4 Å into the Si from interface 2", "bonds_angstrom": {"Si28": 2.343, "Si17": 2.355, "Si29": 2.383, "Si11": 2.392}, "iao_charge": 0.01, "Si 2p shift, eV": {"HSE06": 0.14, "r²SCAN": 0.14, "PBEsol": 0.13}, "parts_of_PBEsol's_shift_eV": {"initial_state": 0.1, "final_state": 0.03}}], "with_the_defect": [{"charge": "0", "net_spin_moment_mu_B": 0, "Fermi levels at which our DFT code's HSE06 has it lowest of the charges that stayed at the defect, in eV over the valence edge of Si where that layer comes nearest, in a gap of 1.13 eV": [0.0, 1.05], "place": "0.6 Å into the Si from interface 2", "new_bonds_angstrom": {"Si8–O234": 1.67, "Si17–Si18": 2.46, "Si17–O201": 1.7, "Si162–O193": 1.66}, "broken_bonds_angstrom": {"Si8–Si17": 4.1, "Si17–Si26": 2.68, "Si162–O234": 2.89}, "atoms_with_a_hole": [{"atom": "Si17", "which": "1.3 Å from the defect's centre", "place": "1.7 Å into the Si from interface 2", "bonds_angstrom": {"O201": 1.696, "Si20": 2.442, "Si18": 2.464}, "bond_angles_degrees": [104, 110, 113], "iao_charge": 0.57, "Si 2p shift, eV": {"HSE06": 1.53, "r²SCAN": 1.47, "PBEsol": 1.31}, "parts_of_PBEsol's_shift_eV": {"initial_state": 1.33, "final_state": -0.02}, "change_eV": {"HSE06": 1.79, "r²SCAN": 1.73, "PBEsol": 1.55}, "parts_of_PBEsol's_change_eV": {"initial_state": 1.71, "final_state": -0.16}, "size_check_eV": 0.02}, {"atom": "O201", "which": "1.4 Å from the defect's centre", "place": "0.1 Å into the Si from interface 2", "bonds_angstrom": {"Si168": 1.669, "Si17": 1.696}, "bond_angles_degrees": [151], "iao_charge": -0.88, "O 1s shift, eV": {"HSE06": -0.77, "r²SCAN": -0.8, "PBEsol": -0.79}, "parts_of_PBEsol's_shift_eV": {"initial_state": 0.31, "final_state": -1.1}, "change_eV": {"HSE06": -0.11, "r²SCAN": -0.13, "PBEsol": -0.14}, "parts_of_PBEsol's_change_eV": {"initial_state": 0.43, "final_state": -0.57}, "size_check_eV": -0.01}, {"atom": "Si20", "which": "3.8 Å from the defect's centre", "place": "3.2 Å into the Si from interface 2", "bonds_angstrom": {"Si11": 2.351, "Si28": 2.355, "Si29": 2.441, "Si17": 2.442}, "iao_charge": -0.04, "Si 2p shift, eV": {"HSE06": 0.11, "r²SCAN": 0.1, "PBEsol": 0.08}, "parts_of_PBEsol's_shift_eV": {"initial_state": 0.13, "final_state": -0.05}, "change_eV": {"HSE06": -0.03, "r²SCAN": -0.04, "PBEsol": -0.04}, "parts_of_PBEsol's_change_eV": {"initial_state": 0.03, "final_state": -0.07}, "size_check_eV": -0.01}], "near_atoms_angstrom": {"Si17": [0.55, 0.56, 1.09], "O201": [1.06, 0.72, -0.52], "O193": [-1.51, 0.58, -1.33], "Si18": [0.36, -1.87, 1.42], "Si168": [2.14, 0.41, -1.75], "Si162": [-1.3, 2.22, -1.47], "Si156": [-2.75, -0.43, -1.68], "Si26": [-1.55, 1.57, 2.4], "O225": [3.3, -0.45, -1.03], "O210": [1.8, -0.49, -3.07], "N123": [-0.01, 2.51, -2.57], "O220": [-2.28, -1.93, -2.18], "Si20": [2.15, 1.5, 2.68], "Si27": [-1.67, -2.15, 2.7], "Si9": [1.0, -3.76, -0.07], "O233": [1.16, 3.78, -0.62], "N133": [2.69, 1.97, -2.26]}, "PBEsol's initial-state changes of the near atoms' lines, with no hole, eV": {"Si17 2p": 1.71, "O201 1s": 0.43, "O193 1s": 0.1, "Si18 2p": 0.09, "Si168 2p": 0.55, "Si162 2p": 0.44, "Si156 2p": 0.15, "Si26 2p": 0.44, "O225 1s": 0.15, "O210 1s": 0.2, "N123 1s": 0.16, "O220 1s": 0.14, "Si20 2p": 0.03, "Si27 2p": -0.12, "Si9 2p": 0.17, "O233 1s": 0.04, "N133 1s": 0.08}}, {"charge": "−2", "net_spin_moment_mu_B": 0, "Fermi levels at which our DFT code's HSE06 has it lowest of the charges that stayed at the defect, in eV over the valence edge of Si where that layer comes nearest, in a gap of 1.13 eV": [1.05, 1.13], "place": "0.6 Å into the Si from interface 2", "new_bonds_angstrom": {"Si8–Si26": 2.59, "Si17–Si168": 2.42, "Si17–O193": 1.66, "Si17–O201": 1.64, "Si18–O201": 1.64}, "broken_bonds_angstrom": {"Si8–Si16": 2.9, "Si17–Si20": 3.88, "Si17–Si26": 3.83, "Si168–O201": 3.21}, "atoms_with_a_hole": [{"atom": "Si17", "which": "0.7 Å from the defect's centre", "place": "at interface 2", "bonds_angstrom": {"O201": 1.64, "O193": 1.662, "Si168": 2.418, "Si8": 2.453}, "iao_charge": 0.89, "Si 2p shift, eV": {"HSE06": 0.8, "r²SCAN": 0.87, "PBEsol": 0.79}, "parts_of_PBEsol's_shift_eV": {"initial_state": 0.03, "final_state": 0.76}, "change_eV": {"HSE06": 1.06, "r²SCAN": 1.14, "PBEsol": 1.04}, "parts_of_PBEsol's_change_eV": {"initial_state": 0.41, "final_state": 0.63}, "size_check_eV": -0.05}, {"atom": "O201", "which": "1.0 Å from the defect's centre", "place": "1.0 Å into the Si from interface 2", "bonds_angstrom": {"Si18": 1.638, "Si17": 1.64}, "bond_angles_degrees": [176], "iao_charge": -0.9, "O 1s shift, eV": {"HSE06": -2.01, "r²SCAN": -1.97, "PBEsol": -1.85}, "parts_of_PBEsol's_shift_eV": {"initial_state": -0.71, "final_state": -1.14}, "change_eV": {"HSE06": -1.34, "r²SCAN": -1.31, "PBEsol": -1.2}, "parts_of_PBEsol's_change_eV": {"initial_state": -0.59, "final_state": -0.61}, "size_check_eV": 0.06}, {"atom": "Si20", "which": "3.7 Å from the defect's centre", "place": "3.2 Å into the Si from interface 2", "bonds_angstrom": {"Si11": 2.384, "Si29": 2.397, "Si28": 2.403}, "bond_angles_degrees": [98, 101, 106], "iao_charge": -0.17, "Si 2p shift, eV": {"HSE06": -1.15, "r²SCAN": -1.13, "PBEsol": -0.97}, "parts_of_PBEsol's_shift_eV": {"initial_state": -0.86, "final_state": -0.11}, "change_eV": {"HSE06": -1.29, "r²SCAN": -1.27, "PBEsol": -1.1}, "parts_of_PBEsol's_change_eV": {"initial_state": -0.96, "final_state": -0.14}, "size_check_eV": -0.13}], "near_atoms_angstrom": {"Si17": [0.17, 0.45, -0.57], "O201": [0.32, -0.87, 0.4], "O193": [-1.21, 0.17, -1.46], "Si18": [0.35, -2.2, 1.34], "Si8": [0.06, 2.6, 0.61], "Si168": [2.14, 0.32, -1.96], "Si156": [-2.65, -0.53, -1.62], "O225": [3.28, -0.38, -1.02], "O233": [1.46, 3.21, -0.28], "Si26": [-1.66, 1.96, 2.44], "N123": [0.06, 2.78, -2.45], "Si20": [1.93, 1.85, 2.59], "Si162": [-1.2, 3.31, -1.35], "O220": [-2.35, -2.04, -2.16], "Si27": [-1.67, -2.1, 2.68], "Si172": [1.62, 3.16, -1.89], "O210": [2.17, -0.59, -3.34]}, "PBEsol's initial-state changes of the near atoms' lines, with no hole, eV": {"Si17 2p": 0.41, "O201 1s": -0.59, "O193 1s": -0.75, "Si18 2p": -0.14, "Si8 2p": -0.09, "Si168 2p": -0.86, "Si156 2p": -0.48, "O225 1s": -0.47, "O233 1s": -0.88, "Si26 2p": -0.54, "N123 1s": -0.51, "Si20 2p": -0.96, "Si162 2p": -0.58, "O220 1s": -0.56, "Si27 2p": -0.72, "Si172 2p": -0.61, "O210 1s": -0.56}}], "agreement_of_the_functionals_on_the_changes": {"margin": 0.1, "all methods": {"on_each_atom's_sign": {"agree": 5, "disagree": 0, "too_close_to_tell": 1}, "on_each_pair's_order": {"agree": 13, "disagree": 0, "too_close_to_tell": 2}}, "r²SCAN against HSE06": {"on_each_atom's_sign": {"agree": 5, "disagree": 0, "too_close_to_tell": 1}, "on_each_pair's_order": {"agree": 13, "disagree": 0, "too_close_to_tell": 2}, "mean_difference": 0.00667, "mean_absolute_difference_as_percent_of_the_mean_size": 3.9, "mean_absolute_difference_in_changes_between_atoms_as_percent_of_their_mean_size": 3.9}, "PBEsol against HSE06": {"on_each_atom's_sign": {"agree": 5, "disagree": 0, "too_close_to_tell": 1}, "on_each_pair's_order": {"agree": 13, "disagree": 0, "too_close_to_tell": 2}, "mean_difference": 0.005, "mean_absolute_difference_as_percent_of_the_mean_size": 11.2, "mean_absolute_difference_in_changes_between_atoms_as_percent_of_their_mean_size": 11.7}}, "median minutes for one hole on 32 CPUs, with each functional starting from the last one's orbitals": {"PBEsol": 2.8, "r²SCAN": 3.6, "HSE06": 14.3}, "run_times": ["single points of the ground state in VASP, in PBEsol, then r²SCAN, then HSE06, 3 runs (235 to 236 atoms): 1,270 to 1,782 s each on 32 vCPUs (AMD EPYC).", "single points with a core hole in VASP, in PBEsol, then r²SCAN, then HSE06, 16 runs (235 to 236 atoms): 923 to 1,903 s each on 32 vCPUs (AMD EPYC, Intel Xeon)."]}